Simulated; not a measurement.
{"material": "amorphous SiO₂/largely crystalline HfO₂ with an oxide layer of 75% Ta and 25% Ce", "family": "dipole layers between amorphous silica and largely crystalline hafnia", "design": {"dopant": "Ce", "codopant": "Ta", "share": 75}, "added_cations_1e14_per_cm2": {"Ce": 1.81, "Ta": 5.44}, "method": "Learned potentials made this structure. NEP89 quenched the two films, and PET-MAD relaxed them, and then, with every mass set to 25 u, melted the middle of the stack at 5000 K, held it at 3200 K for 4.5 ps, cooled it to 1400 K in 9 ps and then to 100 K, and relaxed it. r²SCAN at 500 eV (PAW, Γ point, dipole correction) then relaxed it for up to 12 steps, towards 0.12 eV/Å. Atoms tagged 0 stayed where the potentials put them, and those tagged 2 moved as one body. The undoped stacks' and crystalline oxides' values were calculated beforehand in the DFT code, with the same PAW files. A threshold shift is the vacuum step of a blank, which is the same stack with a layer of HfO₂, less this stack's.", "check_against_measurements": "This method missed its check: for six elements, differences between mean shifts were 0.32 V off, where 0.25 was allowed and predicting no change gives 0.44. That supports a large change's direction, and not its size. The other quantities are unchecked. No measured shift was compared for Ce.", "limits": "There is no silicon channel, gate metal or fixed charge, and the layer was put at the interface by hand. The potentials have no explicit long-range electrostatics. PET-MAD's energies favour large dipoles more than r²SCAN's do, so it probably exaggerates differences between layers. The slab's free faces can set its gap. The melt's height is fixed by an assumed volume for each oxide, which the added thickness mostly repeats.", "note": "This is one small glass. Its step scatters from glass to glass by 0.6 to 1.2 V, depending on the layer, so only the mean of many is a prediction. A state's shares are as the DFT code divides it among the atoms, and another division would give other shares.", "zero_of_the_shifts": "The blank only adds HfO₂ to HfO₂, which should shift nothing, yet its vacuum step lies 0.26 ± 0.05 V from that of the stack with no layer, for an unknown cause. So the zero of these shifts is unsure by about that much, and those from the blank were mostly more negative than the measured ones.", "threshold_shift_of_all_cells_V": {"mean": -0.377, "standard_error": 0.063, "cells": 125, "mean_from_the_stack_with_no_layer": -0.113}, "r2SCAN": {"vacuum_step_hafnia_less_silica_eV": -1.404, "slab_gap_eV": 1.501, "highest_filled_state_shares": {"Si": 0.0, "O": 0.95, "Hf": 0.04, "Ta": 0.0, "Ce": 0.0}, "lowest_empty_state_shares": {"Si": 0.0, "O": 0.05, "Hf": 0.0, "Ta": 0.0, "Ce": 0.94}, "threshold_shift_V": -0.076, "largest_force_left_eV_per_angstrom": 0.091, "dopants": {"Ce": {"effective_coordination_number": 6.18, "oxygen_bond_angstrom": 2.296, "share_of_its_oxygens_on_Si": 0.17, "share_of_its_oxygens_on_Hf": 0.67}, "Ta": {"effective_coordination_number": 5.14, "oxygen_bond_angstrom": 1.941, "share_of_its_oxygens_on_Si": 0.33, "share_of_its_oxygens_on_Hf": 0.48}}, "Si_O_Si_bridges": 43, "oxygens_on_one_Si": 10, "O_O_bonds": 0}, "structure_from_the_learned_potentials": {"cell_angstrom": [10.5, 10.5, 30.0], "elements": "Si O Si O O O O O O Si O O Si O O O Si O O O Si O O O Si O O O O O Si O Si Si Si Si Si Si O O O O O Si Si O O O Si O O Si O Si Si O O Si O Si O O O O Si O O O O O Si O O Hf O O O O O O O O Hf Hf O Hf O O Hf O O O O O O O O O Hf Hf Hf Hf Hf Hf Hf O Hf O O O O O Hf Hf Hf Hf O O O Hf O O O Hf O O O Hf O O O O O Hf Hf O O O O Hf O Hf O O O O Ta O O Ce Ta O O O O O O O O O Ta O O Ce Ta O O Ta O O Ta", "tags": "001010011000010001111111000001010000111000110110110101100110010001101110211221221112112121212112221212111221111211212211222211222212122112121221111111111111111111111111111", "positions_angstrom": [[4.132, 8.754, 6.062], [2.688, 8.373, 5.36], [0.353, 10.296, 12.844], [7.721, 10.191, 6.423], [8.017, 7.724, 12.628], [3.812, 10.216, 6.67], [1.936, 1.716, 6.18], [3.676, 3.219, 10.048], [3.264, 0.756, 10.993], [5.612, 3.394, 6.774], [0.353, 2.418, 8.27], [10.269, 0.332, 6.776], [8.254, 7.881, 8.597], [9.371, 2.93, 10.452], [8.756, 3.938, 8.032], [3.432, 5.638, 8.48], [9.342, 2.672, 8.864], [1.348, 2.349, 10.612], [5.754, 4.879, 13.662], [7.176, 2.839, 13.05], [4.428, 8.034, 11.152], [5.86, 3.973, 11.034], [7.044, 0.482, 14.458], [1.466, 6.875, 10.312], [0.407, 1.832, 6.732], [3.043, 1.366, 8.45], [9.001, 9.326, 8.58], [4.945, 4.82, 6.35], [0.233, 7.231, 5.682], [1.086, 9.356, 11.723], [9.237, 6.753, 6.12], [3.764, 7.832, 9.691], [8.638, 3.799, 6.406], [2.546, 6.866, 9.105], [3.883, 5.871, 6.925], [1.753, 7.31, 6.207], [1.557, 7.773, 11.706], [6.262, 1.74, 13.866], [5.66, 1.47, 10.264], [9.83, 2.774, 5.905], [2.514, 5.866, 6.03], [5.71, 3.415, 8.378], [10.163, 1.105, 12.18], [0.386, 4.479, 14.092], [7.04, 8.724, 6.204], [3.353, 8.34, 15.012], [3.141, 7.761, 12.144], [8.46, 1.379, 8.386], [5.274, 3.029, 9.889], [5.12, 9.499, 11.317], [4.424, 7.41, 6.95], [7.294, 6.866, 11.473], [5.634, 8.903, 5.4], [6.624, 4.245, 12.425], [0.045, 2.546, 11.532], [9.16, 6.843, 7.743], [8.917, 5.226, 5.692], [2.743, 1.907, 9.971], [7.942, 7.294, 10.051], [3.354, 1.25, 6.881], [6.888, 8.104, 7.726], [0.458, 7.081, 12.651], [7.098, 3.296, 6.109], [4.581, 2.198, 6.37], [8.854, 0.055, 7.536], [5.898, 8.919, 16.932], [5.128, 1.189, 12.841], [1.863, 7.658, 7.827], [5.677, 7.026, 11.432], [5.582, 2.564, 15.142], [4.827, 0.583, 11.371], [8.114, 7.74, 5.457], [9.155, 1.448, 24.586], [6.717, 1.587, 19.439], [7.985, 4.925, 20.904], [6.346, 1.445, 24.636], [9.156, 4.95, 24.583], [2.911, 6.592, 19.12], [1.416, 3.197, 22.824], [3.911, 8.446, 24.587], [5.469, 8.25, 20.866], [1.717, 5.393, 14.352], [1.954, 8.449, 19.125], [10.45, 10.195, 24.212], [8.007, 3.217, 18.842], [3.985, 3.259, 20.486], [3.906, 1.453, 24.582], [8.521, 8.754, 17.868], [7.784, 1.447, 23.113], [8.96, 1.189, 16.685], [3.947, 6.696, 22.627], [0.284, 7.173, 19.265], [9.162, 8.448, 24.586], [6.384, 10.139, 19.519], [0.382, 3.18, 15.204], [3.903, 4.95, 24.587], [6.345, 4.946, 24.637], [3.941, 3.204, 22.627], [6.638, 4.893, 18.906], [5.2, 6.697, 24.212], [3.961, 9.287, 16.628], [2.535, 4.948, 23.111], [9.229, 3.277, 20.521], [9.282, 6.56, 20.536], [4.295, 6.593, 20.554], [6.666, 3.197, 22.823], [10.453, 6.697, 24.208], [0.075, 4.86, 20.538], [3.596, 1.245, 18.402], [8.045, 1.657, 20.949], [5.357, 3.12, 18.729], [9.192, 3.196, 22.629], [1.467, 5.18, 19.053], [10.016, 2.724, 17.172], [7.783, 4.947, 23.112], [4.543, 9.956, 20.578], [9.195, 10.195, 22.628], [1.097, 4.948, 24.634], [8.166, 6.343, 18.78], [6.926, 8.246, 19.095], [1.096, 1.446, 24.64], [6.352, 8.448, 24.638], [6.67, 10.196, 22.82], [5.196, 3.197, 24.21], [3.87, 3.632, 16.561], [5.642, 6.668, 18.891], [6.671, 6.698, 22.826], [5.203, 10.195, 24.211], [1.419, 10.197, 22.824], [3.946, 10.194, 22.63], [2.815, 4.963, 21.022], [9.196, 6.698, 22.626], [3.601, 0.742, 15.913], [2.538, 8.448, 23.113], [2.532, 1.448, 23.113], [2.54, 1.56, 20.878], [6.468, 4.862, 16.789], [1.422, 6.699, 22.818], [5.342, 4.806, 20.554], [10.446, 3.196, 24.213], [5.173, 1.517, 20.742], [7.788, 8.447, 23.114], [1.103, 8.446, 24.636], [2.844, 8.5, 20.991], [0.426, 7.586, 15.334], [6.342, 1.169, 17.373], [5.177, 4.637, 15.479], [3.842, 9.29, 18.781], [10.126, 4.653, 17.799], [7.766, 9.955, 16.179], [2.23, 6.852, 15.573], [4.065, 6.057, 15.724], [1.548, 5.911, 17.075], [2.475, 3.458, 19.04], [1.376, 0.44, 13.97], [9.616, 5.476, 14.383], [0.241, 3.708, 12.65], [9.804, 9.401, 13.687], [8.378, 7.687, 15.429], [0.007, 2.314, 19.216], [9.466, 7.476, 13.846], [2.193, 8.369, 17.135], [7.696, 5.35, 11.926], [9.651, 6.775, 17.037], [1.994, 1.786, 15.103], [1.339, 1.814, 17.089], [1.105, 10.268, 19.203], [4.702, 2.023, 17.047], [8.096, 8.149, 20.787], [2.9, 2.854, 14.09], [1.776, 1.479, 19.1]]}, "structure_after_r2SCAN": {"cell_angstrom": [10.5, 10.5, 30.0], "elements": "Si O Si O O O O O O Si O O Si O O O Si O O O Si O O O Si O O O O O Si O Si Si Si Si Si Si O O O O O Si Si O O O Si O O Si O Si Si O O Si O Si O O O O Si O O O O O Si O O Hf O O O O O O O O Hf Hf O Hf O O Hf O O O O O O O O O Hf Hf Hf Hf Hf Hf Hf O Hf O O O O O Hf Hf Hf Hf O O O Hf O O O Hf O O O Hf O O O O O Hf Hf O O O O Hf O Hf O O O O Ta O O Ce Ta O O O O O O O O O Ta O O Ce Ta O O Ta O O Ta", "tags": "001010011000010001111111000001010000111000110110110101100110010001101110211221221112112121212112221212111221111211212211222211222212122112121221111111111111111111111111111", "positions_angstrom": [[4.132, 8.754, 6.062], [2.688, 8.373, 5.36], [0.422, 10.183, 12.821], [7.721, 10.191, 6.423], [8.082, 7.559, 12.647], [3.812, 10.216, 6.67], [1.936, 1.716, 6.18], [3.753, 3.118, 10.133], [3.363, 0.636, 10.977], [5.612, 3.394, 6.774], [0.353, 2.418, 8.27], [10.269, 0.332, 6.776], [8.254, 7.881, 8.597], [9.404, 2.855, 10.462], [8.756, 3.938, 8.032], [3.432, 5.638, 8.48], [9.342, 2.672, 8.864], [1.387, 2.184, 10.603], [5.992, 4.694, 13.567], [7.459, 2.675, 12.936], [4.5, 7.924, 11.132], [6.037, 3.779, 10.989], [7.287, 0.264, 14.279], [1.474, 6.822, 10.291], [0.407, 1.832, 6.732], [3.043, 1.366, 8.45], [9.001, 9.326, 8.58], [4.945, 4.82, 6.35], [0.233, 7.231, 5.682], [1.148, 9.252, 11.692], [9.237, 6.753, 6.12], [3.78, 7.807, 9.689], [8.638, 3.799, 6.406], [2.546, 6.866, 9.105], [3.883, 5.871, 6.925], [1.753, 7.31, 6.207], [1.638, 7.684, 11.679], [6.534, 1.554, 13.719], [5.704, 1.324, 10.111], [9.83, 2.774, 5.905], [2.514, 5.866, 6.03], [5.71, 3.415, 8.378], [10.197, 0.982, 12.179], [0.578, 4.316, 14.035], [7.04, 8.724, 6.204], [3.637, 8.137, 14.876], [3.213, 7.647, 12.126], [8.46, 1.379, 8.386], [5.334, 2.91, 9.86], [5.226, 9.37, 11.276], [4.424, 7.41, 6.95], [7.36, 6.758, 11.444], [5.634, 8.903, 5.4], [6.855, 4.07, 12.328], [0.086, 2.417, 11.508], [9.16, 6.843, 7.743], [8.917, 5.226, 5.692], [2.812, 1.814, 9.998], [7.976, 7.296, 10.053], [3.354, 1.25, 6.881], [6.888, 8.104, 7.726], [0.57, 6.93, 12.606], [7.098, 3.296, 6.109], [4.581, 2.198, 6.37], [8.854, 0.055, 7.536], [6.154, 8.676, 16.761], [5.353, 1.081, 12.712], [1.863, 7.658, 7.827], [5.736, 6.889, 11.402], [5.87, 2.357, 15.014], [4.943, 0.455, 11.282], [8.114, 7.74, 5.457], [9.437, 1.118, 24.403], [6.999, 1.277, 19.265], [8.26, 4.601, 20.715], [6.628, 1.116, 24.453], [9.438, 4.621, 24.4], [3.191, 6.287, 18.941], [1.698, 2.867, 22.641], [4.193, 8.117, 24.404], [5.754, 7.953, 20.699], [1.91, 5.238, 14.207], [2.238, 8.144, 18.974], [10.732, 9.865, 24.029], [8.316, 2.91, 18.637], [4.262, 2.949, 20.311], [4.188, 1.123, 24.399], [8.801, 8.507, 17.726], [8.065, 1.118, 22.93], [9.217, 0.952, 16.493], [4.229, 6.366, 22.444], [0.559, 6.882, 19.111], [9.444, 8.119, 24.403], [6.668, 9.841, 19.339], [0.654, 3.003, 15.108], [4.185, 4.621, 24.404], [6.627, 4.616, 24.454], [4.223, 2.874, 22.444], [6.919, 4.593, 18.761], [5.482, 6.367, 24.03], [4.226, 9.085, 16.492], [2.816, 4.618, 22.928], [9.517, 2.962, 20.349], [9.563, 6.238, 20.368], [4.576, 6.293, 20.377], [6.948, 2.868, 22.64], [10.735, 6.367, 24.025], [0.352, 4.549, 20.361], [3.886, 0.898, 18.194], [8.324, 1.35, 20.76], [5.629, 2.821, 18.555], [9.474, 2.866, 22.446], [1.754, 4.874, 18.878], [10.262, 2.46, 17.06], [8.065, 4.618, 22.929], [4.832, 9.66, 20.413], [9.477, 9.866, 22.446], [1.378, 4.618, 24.451], [8.451, 6.052, 18.605], [7.215, 7.951, 18.944], [1.378, 1.116, 24.457], [6.634, 8.119, 24.455], [6.951, 9.866, 22.637], [5.477, 2.868, 24.027], [4.096, 3.36, 16.4], [5.932, 6.365, 18.741], [6.953, 6.369, 22.643], [5.485, 9.866, 24.028], [1.701, 9.868, 22.641], [4.228, 9.864, 22.446], [3.095, 4.652, 20.835], [9.478, 6.369, 22.443], [3.875, 0.526, 15.707], [2.82, 8.119, 22.93], [2.814, 1.118, 22.93], [2.834, 1.238, 20.684], [6.693, 4.603, 16.66], [1.704, 6.369, 22.635], [5.62, 4.493, 20.386], [10.728, 2.866, 24.03], [5.463, 1.215, 20.562], [8.069, 8.118, 22.931], [1.384, 8.116, 24.452], [3.126, 8.176, 20.821], [0.632, 7.432, 15.232], [6.617, 0.886, 17.188], [5.391, 4.424, 15.361], [4.126, 8.962, 18.634], [10.415, 4.389, 17.661], [8.019, 9.713, 16.012], [2.464, 6.68, 15.432], [4.274, 5.838, 15.618], [1.786, 5.685, 16.91], [2.76, 3.145, 18.864], [1.505, 0.303, 13.89], [9.809, 5.302, 14.392], [0.342, 3.585, 12.596], [9.907, 9.24, 13.671], [8.56, 7.437, 15.379], [0.294, 1.998, 19.066], [9.597, 7.298, 13.778], [2.459, 8.127, 16.977], [7.846, 5.236, 11.796], [9.93, 6.528, 16.908], [2.274, 1.624, 14.96], [1.599, 1.547, 16.931], [1.38, 9.957, 19.031], [4.993, 1.769, 16.868], [8.382, 7.827, 20.62], [3.151, 2.692, 13.916], [2.07, 1.159, 18.898]]}, "run_times": ["melt and quench of 2 cells with the learned potential PET-MAD, 64 runs (171 atoms): 2,213 to 5,624 s each on 4 vCPUs (AMD EPYC, Intel Xeon).", "r²SCAN relaxation, 128 runs (171 atoms): 453 to 12,162 s each on 16 vCPUs (AMD EPYC, Intel Xeon).", "HSE06 single point, 4 runs (171 atoms): 829 to 1,451 s each on 16 vCPUs (Intel Xeon)."]}